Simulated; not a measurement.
{"material": "Al₀.₂₅Ga₀.₇₅N/Al₀.₈₇₅Ga₀.₁₂₅N on AlN(0001)", "family": "junctions of wurtzite nitrides and oxides", "design": {"substrate": "AlN", "face": "0001", "first": "Al0.25Ga0.75N", "second": "Al0.875Ga0.125N"}, "junction": "Al₀.₂₅Ga₀.₇₅N/Al₀.₈₇₅Ga₀.₁₂₅N on AlN(0001)", "substrate": "AlN", "face": "0001", "method": "VASP. Each layer is strained to the substrate's lattice and relaxed in r²SCAN+rVV10. Its band edges are HSE06's, plus the shift that spin–orbit coupling gives the valence edge in r²SCAN. A superlattice of the two, relaxed in r²SCAN, lines them up. An alloy's conduction edge is the centre of its lowest unfolded valley.", "check_against_measurements": {"summary": "Against ten measured wurtzite junctions, all with GaN or ZnO as one side, changes in the barrier for holes were worse than predicting none. That comes from ScAlN on GaN, which missed a second-hand value (Jin et al., 2020, as quoted by Lonergan et al., 2026) by 0.79 eV. Our DFT code gives the same barrier within 0.01, and the cause is unchecked. Scandium was left out of these rules after that was seen. The other nine missed by 0.07 on average, where their measured barriers average only 0.11 and none is over 0.25, so they miss the bar too. Of four barriers for electrons, two came out at about half the measured value, and one at over twice it. Larger barriers are unchecked, and the gaps weren't scored.", "properties": {"barrier for electrons": {"bar": "missed, with only four measured junctions against the six needed, which were 0.18 eV off on barriers that average 0.33", "least_change_taken_as_resolved": "0.35 eV"}, "barrier for holes": {"bar": "missed, with an error in a change of 0.25 eV, or 0.09 without one junction with scandium, where predicting no change has 0.17 and the bar is half of that", "least_change_taken_as_resolved": "0.35 eV"}}, "failed": {"barrier for holes, counting one junction with scandium, which was then left out of the family": "an error in a change of 0.25 eV, against a bar of 0.09 and 0.17 for predicting no change"}}, "limits": "The atoms are at rest and the interfaces abrupt. Each layer is taken as coherent and uniform, whether or not it could be grown so. This method's gaps are mostly too small, by up to about 0.3 eV in cubic III–V compounds, 0.5 in cubic II–VI ones and 0.9 in ZnO, so it can close a narrow gap that is really open. On this polar face the layers' polarisation gives them fields. The barriers are the steps at the interfaces, without those. An alloy's small cell can split its top valence bands without any strain, which lifts its valence edge. The small cell also mixes the valleys, so the conduction edge can lie 0.3 eV above the cell's lowest level, and is then uncertain by about 0.1. The line-up is the mean over two cuts of the alloy's cell, of which the first is shown.", "definition": "A barrier is the step in energy that a carrier meets in passing from the first layer into the second, as the mean of the superlattice's two interfaces. For electrons it is the second layer's conduction edge less the first's, and for holes the first layer's valence edge less the second's.", "barriers_eV": {"HSE06": {"electrons": 0.877, "holes": 0.595}, "HSE06 with spin–orbit coupling": {"electrons": 0.877, "holes": 0.594}}, "alignment_as_calculated": "of type I, with both carriers in the first layer", "fields_along_0001_in_the_superlattices_layers_MV_per_cm": [-3.7, 3.6], "first_layer": {"material": "Al0.25Ga0.75N", "cell": "one special quasirandom structure of 32 atoms", "unstrained_a_by_Vegards_law_A": 3.162, "mean_strain_in_plane_percent": -1.9, "strain_along_growth_axis_percent": 1.06, "mean_tensile_stress_in_plane_GPa": -9.1, "mean_bond_lengths_A": {"Al–N": 1.876, "Ga–N": 1.927}, "band_gap_eV": {"HSE06": 3.856, "HSE06 with spin–orbit coupling": 3.856}, "HSE06_valleys_above_conduction_edge_eV": {"Γ": [0.0], "U": [1.67, 1.66, 1.65], "K": [2.16], "M": [2.83, 2.79, 2.8]}, "r2SCAN_splitting_of_top_two_valence_bands_by_strain_and_the_cells_low_symmetry_eV": 0.017, "structure_before_relaxing": {"cell_A": [[6.204, 0.0, 0.0], [-3.102, 5.373, 0.0], [0.0, 0.0, 10.375]], "symbols": ["Al", "N", "Ga", "N", "Ga", "N", "Ga", "N", "Ga", "N", "Al", "N", "Ga", "N", "Ga", "N", "Ga", "N", "Ga", "N", "Al", "N", "Ga", "N", "Ga", "N", "Ga", "N", "Al", "N", "Ga", "N"], "positions_A": [[-0.0, 1.791, 1.297], [-0.0, 1.791, 3.242], [1.551, 0.895, 3.89], [1.551, 0.895, 0.648], [-0.0, 1.791, 6.484], [-0.0, 1.791, 8.429], [1.551, 0.895, 9.078], [1.551, 0.895, 5.836], [-1.551, 4.477, 1.297], [-1.551, 4.477, 3.242], [-0.0, 3.582, 3.89], [-0.0, 3.582, 0.648], [-1.551, 4.477, 6.484], [-1.551, 4.477, 8.429], [-0.0, 3.582, 9.078], [-0.0, 3.582, 5.836], [3.102, 1.791, 1.297], [3.102, 1.791, 3.242], [4.653, 0.895, 3.89], [4.653, 0.895, 0.648], [3.102, 1.791, 6.484], [3.102, 1.791, 8.429], [4.653, 0.895, 9.078], [4.653, 0.895, 5.836], [1.551, 4.477, 1.297], [1.551, 4.477, 3.242], [3.102, 3.582, 3.89], [3.102, 3.582, 0.648], [1.551, 4.477, 6.484], [1.551, 4.477, 8.429], [3.102, 3.582, 9.078], [3.102, 3.582, 5.836]]}, "structure_after_relaxing": {"cell_A": [[6.204, 0.0, 0.0], [-3.102, 5.373, 0.0], [0.0, 0.0, 10.365]], "symbols": ["Al", "N", "Ga", "N", "Ga", "N", "Ga", "N", "Ga", "N", "Al", "N", "Ga", "N", "Ga", "N", "Ga", "N", "Ga", "N", "Al", "N", "Ga", "N", "Ga", "N", "Ga", "N", "Al", "N", "Ga", "N"], "positions_A": [[-0.002, 1.793, 1.306], [-0.004, 1.829, 3.203], [1.545, 0.9, 3.894], [1.516, 0.914, 0.665], [0.0, 1.798, 6.476], [0.0, 1.793, 8.41], [1.554, 0.9, 9.08], [1.584, 0.917, 5.835], [-1.55, 4.475, 1.313], [-1.522, 4.456, 3.264], [0.001, 3.575, 3.888], [0.002, 3.544, 0.659], [-1.541, 4.475, 6.475], [-1.545, 4.478, 8.415], [0.008, 3.583, 9.082], [0.035, 3.599, 5.776], [3.104, 1.791, 1.302], [3.104, 1.794, 3.235], [4.657, 0.898, 3.906], [4.688, 0.912, 0.654], [3.104, 1.79, 6.479], [3.102, 1.787, 8.366], [4.65, 0.891, 9.067], [4.621, 0.878, 5.858], [1.549, 4.478, 1.316], [1.52, 4.459, 3.258], [3.099, 3.582, 3.92], [3.099, 3.584, 0.631], [1.544, 4.475, 6.464], [1.545, 4.477, 8.354], [3.094, 3.58, 9.054], [3.07, 3.562, 5.87]]}}, "second_layer": {"material": "Al0.875Ga0.125N", "cell": "one special quasirandom structure of 32 atoms", "unstrained_a_by_Vegards_law_A": 3.112, "mean_strain_in_plane_percent": -0.32, "strain_along_growth_axis_percent": 0.25, "mean_tensile_stress_in_plane_GPa": -1.5, "mean_bond_lengths_A": {"Al–N": 1.886, "Ga–N": 1.937}, "band_gap_eV": {"HSE06": 5.328, "HSE06 with spin–orbit coupling": 5.327}, "HSE06_valleys_above_conduction_edge_eV": {"Γ": [0.0], "U": [0.86, 0.86, 0.86], "K": [1.01], "M": [1.7, 1.74, 1.7]}, "r2SCAN_splitting_of_top_two_valence_bands_by_strain_and_the_cells_low_symmetry_eV": 0.08, "structure_before_relaxing": {"cell_A": [[6.204, 0.0, 0.0], [-3.102, 5.373, 0.0], [0.0, 0.0, 10.011]], "symbols": ["Al", "N", "Al", "N", "Al", "N", "Al", "N", "Al", "N", "Al", "N", "Al", "N", "Al", "N", "Al", "N", "Al", "N", "Al", "N", "Ga", "N", "Al", "N", "Al", "N", "Ga", "N", "Al", "N"], "positions_A": [[-0.0, 1.791, 1.251], [-0.0, 1.791, 3.129], [1.551, 0.895, 3.754], [1.551, 0.895, 0.626], [-0.0, 1.791, 6.257], [-0.0, 1.791, 8.134], [1.551, 0.895, 8.76], [1.551, 0.895, 5.631], [-1.551, 4.477, 1.251], [-1.551, 4.477, 3.129], [-0.0, 3.582, 3.754], [-0.0, 3.582, 0.626], [-1.551, 4.477, 6.257], [-1.551, 4.477, 8.134], [-0.0, 3.582, 8.76], [-0.0, 3.582, 5.631], [3.102, 1.791, 1.251], [3.102, 1.791, 3.129], [4.653, 0.895, 3.754], [4.653, 0.895, 0.626], [3.102, 1.791, 6.257], [3.102, 1.791, 8.134], [4.653, 0.895, 8.76], [4.653, 0.895, 5.631], [1.551, 4.477, 1.251], [1.551, 4.477, 3.129], [3.102, 3.582, 3.754], [3.102, 3.582, 0.626], [1.551, 4.477, 6.257], [1.551, 4.477, 8.134], [3.102, 3.582, 8.76], [3.102, 3.582, 5.631]]}, "structure_after_relaxing": {"cell_A": [[6.204, 0.0, 0.0], [-3.102, 5.373, 0.0], [0.0, 0.0, 10.017]], "symbols": ["Al", "N", "Al", "N", "Al", "N", "Al", "N", "Al", "N", "Al", "N", "Al", "N", "Al", "N", "Al", "N", "Al", "N", "Al", "N", "Ga", "N", "Al", "N", "Al", "N", "Ga", "N", "Al", "N"], "positions_A": [[0.008, 1.793, 1.251], [0.006, 1.791, 3.143], [1.551, 0.893, 3.743], [1.551, 0.896, 0.635], [0.003, 1.792, 6.236], [0.034, 1.812, 8.132], [1.551, 0.895, 8.751], [1.551, 0.892, 5.644], [-1.551, 4.479, 1.239], [-1.551, 4.481, 3.133], [-0.004, 3.581, 3.732], [-0.002, 3.58, 0.645], [-1.551, 4.478, 6.247], [-1.551, 4.477, 8.154], [-0.007, 3.579, 8.763], [-0.037, 3.564, 5.622], [3.094, 1.793, 1.251], [3.096, 1.791, 3.143], [4.653, 0.898, 3.729], [4.653, 0.898, 0.707], [3.099, 1.792, 6.236], [3.068, 1.812, 8.132], [4.653, 0.904, 8.773], [4.653, 0.935, 5.626], [1.551, 4.47, 1.249], [1.551, 4.474, 3.148], [3.106, 3.581, 3.732], [3.104, 3.58, 0.645], [1.551, 4.475, 6.242], [1.551, 4.44, 8.191], [3.109, 3.579, 8.763], [3.139, 3.564, 5.622]]}}, "superlattice_before_relaxing": {"cell_A": [[6.204, 0.0, 0.0], [-3.102, 5.373, 0.0], [0.0, 0.0, 30.573]], "symbols": ["Al", "N", "Ga", "N", "Ga", "N", "Ga", "N", "Ga", "N", "Al", "N", "Ga", "N", "Ga", "N", "Ga", "N", "Ga", "N", "Al", "N", "Ga", "N", "Ga", "N", "Ga", "N", "Al", "N", "Ga", "N", "Al", "N", "Ga", "N", "Ga", "N", "Al", "N", "Ga", "N", "Ga", "N", "Ga", "N", "Ga", "N", "Al", "N", "Al", "N", "Al", "N", "Al", "N", "Al", "N", "Al", "N", "Al", "N", "Al", "N", "Al", "N", "Al", "N", "Al", "N", "Ga", "N", "Al", "N", "Al", "N", "Ga", "N", "Al", "N", "Al", "N", "Al", "N", "Al", "N", "Al", "N", "Al", "N", "Al", "N", "Al", "N", "Al", "N"], "positions_A": [[-0.002, 1.793, 1.306], [-0.004, 1.829, 3.203], [1.545, 0.9, 3.894], [1.516, 0.914, 0.665], [0.0, 1.798, 6.476], [0.0, 1.793, 8.41], [1.554, 0.9, 9.08], [1.584, 0.917, 5.835], [-1.55, 4.475, 1.313], [-1.522, 4.456, 3.264], [0.001, 3.575, 3.888], [0.002, 3.544, 0.659], [-1.541, 4.475, 6.475], [-1.545, 4.478, 8.415], [0.008, 3.583, 9.082], [0.035, 3.599, 5.776], [3.104, 1.791, 1.302], [3.104, 1.794, 3.235], [4.657, 0.898, 3.906], [4.688, 0.912, 0.654], [3.104, 1.79, 6.479], [3.102, 1.787, 8.366], [4.65, 0.891, 9.067], [4.621, 0.878, 5.858], [1.549, 4.478, 1.316], [1.52, 4.459, 3.258], [3.099, 3.582, 3.92], [3.099, 3.584, 0.631], [1.544, 4.475, 6.464], [1.545, 4.477, 8.354], [3.094, 3.58, 9.054], [3.07, 3.562, 5.87], [-0.002, 1.793, 11.671], [-0.004, 1.829, 13.568], [1.545, 0.9, 14.258], [1.516, 0.914, 11.03], [-1.55, 4.475, 11.678], [-1.522, 4.456, 13.628], [0.001, 3.575, 14.252], [0.002, 3.544, 11.024], [3.104, 1.791, 11.667], [3.104, 1.794, 13.6], [4.657, 0.898, 14.271], [4.688, 0.912, 11.019], [1.549, 4.478, 11.68], [1.52, 4.459, 13.623], [3.099, 3.582, 14.285], [3.099, 3.584, 10.995], [0.008, 1.793, 16.799], [0.006, 1.791, 18.691], [1.551, 0.893, 19.29], [1.551, 0.896, 16.182], [0.003, 1.792, 21.783], [0.034, 1.812, 23.679], [1.551, 0.895, 24.298], [1.551, 0.892, 21.191], [-1.551, 4.479, 16.786], [-1.551, 4.481, 18.68], [-0.004, 3.581, 19.28], [-0.002, 3.58, 16.192], [-1.551, 4.478, 21.794], [-1.551, 4.477, 23.701], [-0.007, 3.579, 24.311], [-0.037, 3.564, 21.169], [3.094, 1.793, 16.799], [3.096, 1.791, 18.691], [4.653, 0.898, 19.276], [4.653, 0.898, 16.254], [3.099, 1.792, 21.783], [3.068, 1.812, 23.679], [4.653, 0.904, 24.32], [4.653, 0.935, 21.173], [1.551, 4.47, 16.796], [1.551, 4.474, 18.695], [3.106, 3.581, 19.28], [3.104, 3.58, 16.192], [1.551, 4.475, 21.79], [1.551, 4.44, 23.738], [3.109, 3.579, 24.311], [3.139, 3.564, 21.169], [0.008, 1.793, 26.816], [0.006, 1.791, 28.708], [1.551, 0.893, 29.308], [1.551, 0.896, 26.199], [-1.551, 4.479, 26.803], [-1.551, 4.481, 28.698], [-0.004, 3.581, 29.297], [-0.002, 3.58, 26.209], [3.094, 1.793, 26.816], [3.096, 1.791, 28.708], [4.653, 0.898, 29.293], [4.653, 0.898, 26.271], [1.551, 4.47, 26.813], [1.551, 4.474, 28.712], [3.106, 3.581, 29.297], [3.104, 3.58, 26.209]]}, "superlattice_after_relaxing": {"cell_A": [[6.204, 0.0, 0.0], [-3.102, 5.373, 0.0], [0.0, 0.0, 30.573]], "symbols": ["Al", "N", "Ga", "N", "Ga", "N", "Ga", "N", "Ga", "N", "Al", "N", "Ga", "N", "Ga", "N", "Ga", "N", "Ga", "N", "Al", "N", "Ga", "N", "Ga", "N", "Ga", "N", "Al", "N", "Ga", "N", "Al", "N", "Ga", "N", "Ga", "N", "Al", "N", "Ga", "N", "Ga", "N", "Ga", "N", "Ga", "N", "Al", "N", "Al", "N", "Al", "N", "Al", "N", "Al", "N", "Al", "N", "Al", "N", "Al", "N", "Al", "N", "Al", "N", "Al", "N", "Ga", "N", "Al", "N", "Al", "N", "Ga", "N", "Al", "N", "Al", "N", "Al", "N", "Al", "N", "Al", "N", "Al", "N", "Al", "N", "Al", "N", "Al", "N"], "positions_A": [[-0.002, 1.793, 1.288], [-0.004, 1.831, 3.195], [1.544, 0.902, 3.88], [1.514, 0.912, 0.642], [0.0, 1.798, 6.467], [0.0, 1.793, 8.41], [1.554, 0.9, 9.072], [1.585, 0.918, 5.832], [-1.549, 4.475, 1.304], [-1.521, 4.457, 3.261], [0.002, 3.576, 3.875], [-0.001, 3.543, 0.632], [-1.541, 4.475, 6.464], [-1.545, 4.478, 8.414], [0.008, 3.584, 9.074], [0.036, 3.599, 5.772], [3.104, 1.79, 1.283], [3.104, 1.793, 3.226], [4.657, 0.898, 3.891], [4.69, 0.913, 0.632], [3.105, 1.79, 6.469], [3.102, 1.787, 8.364], [4.65, 0.891, 9.061], [4.621, 0.878, 5.853], [1.548, 4.477, 1.297], [1.519, 4.459, 3.25], [3.098, 3.581, 3.906], [3.103, 3.586, 0.616], [1.545, 4.476, 6.454], [1.545, 4.478, 8.352], [3.094, 3.581, 9.045], [3.07, 3.562, 5.866], [-0.001, 1.794, 11.663], [-0.001, 1.832, 13.567], [1.543, 0.899, 14.26], [1.517, 0.915, 11.03], [-1.549, 4.476, 11.671], [-1.518, 4.458, 13.627], [-0.0, 3.574, 14.254], [0.003, 3.544, 11.024], [3.103, 1.791, 11.665], [3.103, 1.792, 13.607], [4.662, 0.9, 14.264], [4.688, 0.912, 11.023], [1.549, 4.477, 11.677], [1.518, 4.459, 13.631], [3.102, 3.584, 14.276], [3.099, 3.584, 10.998], [0.001, 1.796, 16.8], [0.002, 1.792, 18.688], [1.551, 0.893, 19.293], [1.549, 0.897, 16.216], [0.003, 1.791, 21.792], [0.034, 1.811, 23.683], [1.551, 0.895, 24.311], [1.55, 0.892, 21.189], [-1.544, 4.475, 16.793], [-1.547, 4.478, 18.68], [-0.005, 3.581, 19.29], [0.0, 3.578, 16.16], [-1.552, 4.478, 21.802], [-1.552, 4.477, 23.704], [-0.008, 3.578, 24.321], [-0.037, 3.563, 21.173], [3.101, 1.789, 16.806], [3.1, 1.788, 18.691], [4.653, 0.897, 19.288], [4.655, 0.896, 16.222], [3.098, 1.792, 21.79], [3.067, 1.812, 23.681], [4.652, 0.905, 24.329], [4.653, 0.934, 21.177], [1.544, 4.474, 16.798], [1.547, 4.476, 18.692], [3.106, 3.581, 19.282], [3.101, 3.581, 16.229], [1.552, 4.473, 21.803], [1.551, 4.438, 23.745], [3.109, 3.578, 24.324], [3.139, 3.564, 21.168], [0.007, 1.793, 26.827], [0.004, 1.792, 28.711], [1.546, 0.895, 29.324], [1.551, 0.895, 26.207], [-1.55, 4.478, 26.82], [-1.549, 4.479, 28.712], [-0.001, 3.579, 29.317], [-0.003, 3.579, 26.213], [3.094, 1.792, 26.834], [3.098, 1.789, 28.723], [4.657, 0.895, 29.312], [4.652, 0.898, 26.275], [1.549, 4.47, 26.825], [1.549, 4.474, 28.715], [3.102, 3.584, 29.309], [3.104, 3.578, 26.218]]}, "run_times": ["r²SCAN+rVV10 relaxation of a strained layer in VASP, 2 runs (32 atoms): 736 to 1,080 s each on 16 vCPUs (AMD EPYC).", "r²SCAN and HSE06 levels of a strained layer in VASP, 2 runs (32 atoms): 827 to 4,783 s each on 16 vCPUs (AMD EPYC, Intel Xeon).", "r²SCAN levels of a strained layer, without and with spin–orbit coupling, in VASP, 2 runs (32 atoms): 411 to 847 s each on 16 vCPUs (AMD EPYC, Intel Xeon).", "r²SCAN relaxation of the superlattice in VASP, 2 runs (96 atoms): 967 to 1,072 s each on 60 vCPUs (AMD EPYC)."]}